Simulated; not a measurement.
{"formula": "CaIrGa2Al2", "space_group": "Pmma", "property": "plasma frequency and Fermi velocity", "method": {"name": "r²SCAN", "program": "The DFT code and BoltzTraP2 26.3.1", "known_error": "In our tests on 28 metals, its plasma frequencies missed the measured ones by 13% in the median and were mostly too high, most of all in the magnets Fe and FeSn, at 1.7 and 2.6 times the measured."}, "notes": ["BoltzTraP2 interpolated the bands from 1092 irreducible k-points. The sums over the Fermi surface are at 300 K, without spin–orbit coupling. The plasma frequency is Drude's, unscreened. All electrons are taken to have one mean free path λ, which isn't calculated. Correlations that make electrons heavier are left out."], "structure": {"cell": {"a": 7.944, "b": 4.015, "c": 6.891}, "sites": [["Ca", "2e", 0.25, 0, 0.3907], ["Ir", "2e", 0.25, 0, 0.8142], ["Ga", "4j", 0.0533, 0.5, 0.6969], ["Al", "2a", 0, 0, 0], ["Al", "2f", 0.25, 0.5, 0.0435]], "relaxed_in": "r²SCAN", "starting_structure": "a calculated one from the Open Quantum Materials Database"}, "values": {"plasma_frequency_eV": 3.81, "rms_fermi_velocity_1e5_m_per_s": 6.92, "resistivity_times_mean_free_path_1e-16_ohm_m2": 24.9, "lowest_plasma_frequency_eV": 3.2, "highest_plasma_frequency_eV": 4.63, "resistivity_times_mean_free_path_along_best_axis_1e-16_ohm_m2": 17.9, "resistivity_times_mean_free_path_along_worst_axis_1e-16_ohm_m2": 31.9}, "ground_state": {"method": "r²SCAN", "program": "dft", "energy_above_hull_meV_per_atom": 113, "magnetic_order": "none"}, "notes_on_the_results": {"notes": ["The plasma frequency is 4.63 eV along b, 3.45 along c and 3.20 along a, with a root mean square of 3.81. On their own k-mesh, these sums have 0.21 states per eV and atom at the Fermi level.", "The resistivity times λ is 17.9 × 10⁻¹⁶ Ω m² along b, 30.1 along c and 31.9 along a, with a harmonic mean of 24.9."]}, "run_times": {"this_property": ["r²SCAN single point with band energies, 7 runs (12 atoms, 224 k-points): from 8 s (bands at 69 k-points) to 23 s (bands at 1,092 k-points) on 16 vCPUs (AMD EPYC), summing to 1.7 min.", "BoltzTraP2, band interpolation and Boltzmann transport, 4 runs (12 atoms, 4 bands): from 6 s (69 irreducible k-points) to 13 s (1,092 irreducible k-points) on 4 vCPUs (AMD EPYC), summing to 36 s.", "Together these used 29 vCPU-minutes."]}}